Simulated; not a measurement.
{"formula": "MgCoZn", "space_group": "Imma", "property": "orbital make-up of the electronic states", "method": {"name": "r²SCAN, with Löwdin's projections of the states", "program": "our DFT code", "known_error": "In our tests on 61 crystals, our DFT code and VASP agreed within 0.05 eV on a centre and 1 point on a share nine times in ten, but another choice of orbitals often changes a share by 10 to 60% of itself, and typically moves a centre by 0.1 eV, or by 0.3 for an early metal's d and 0.7 for a metal's p."}, "notes": ["Our DFT code projects the states on free atoms' orbitals, made orthogonal by Löwdin's method, and our own script averages over energy, so counts and shares are approximate.", "A shell's centre is the mean energy of the middle 80% of its filled states, over all its element's atoms, and its marks are the means around their 10% and 90% points. Its count includes its share of the bonds, so a formally empty shell has one too.", "In our tests against measurement (in arXiv:1505.05245 and arXiv:2007.11150), r²SCAN put the d states of Zn and Cd 1.6 to 3.2 eV too high.", "Energies are from the Fermi level, and states are counted down to −12 eV, or −17 for Zn 3d. A shell may have gaps between its marks, so its centre is a mean and needn't be a level. Weight in a distant band can pull a mark far out, and the centre too.", "Densities of states are of both spins, and are converged to about 5%, except beside narrow peaks and in dips. Those at the Fermi level are averaged over about 0.1 eV, so beside a steep edge they take in its tail.", "The remaining notes are on the crystal's structure and ground state.", "r²SCAN can give a metal moments that are too large, or that the real one lacks, and can choose the wrong order."], "caution": "Some of these results are doubtful; see the notes after them.", "structure": {"cell": {"a": 4.919, "b": 5.04, "c": 6.987}, "sites": [["Mg", "4e", 0, 0.25, 0.6165], ["Co", "4c", 0.25, 0.25, 0.25], ["Zn", "4a", 0, 0, 0]], "relaxed_in": "r²SCAN", "starting_structure": "a calculated one from the Materials Project"}, "values": {"filled_shells": {"Co 3d": {"electrons_per_atom": 8.0, "centre_eV": -2.06, "lower_mark_eV": -3.6, "upper_mark_eV": -0.7}, "Zn 3d": {"electrons_per_atom": 10.0, "centre_eV": -7.52, "lower_mark_eV": -7.9, "upper_mark_eV": -7.1}}, "states_at_the_fermi_level_per_eV_per_atom": 0.36, "mean_states_per_eV_per_atom_in_ranges_from_the_fermi_level": {"−1.5 to 0 eV": 0.76, "−0.3 to 0 eV": 0.4, "0 to 0.3 eV": 0.45, "0 to 1.5 eV": 0.5}, "shares_at_the_fermi_level_percent": {"Co 3d": 44, "Zn 3d": 1, "the rest": 55}, "states_at_the_fermi_level_per_eV_per_atom_of_its_element": {"Co 3d": 0.48, "Zn 3d": 0.01}}, "ground_state": {"method": "r²SCAN", "program": "our DFT code", "energy_above_hull_meV_per_atom": 0, "magnetic_order": "antiferromagnetic"}, "notes_on_the_results": {"notes": ["Within 1.5 eV of the Fermi level the density of states, per eV and atom and averaged over about 0.1 eV, is highest (1.03) at −0.90 eV. Within 1.5 eV of the Fermi level it is lowest (0.34) at +0.45 eV.", "The rest of the states lies in shells that aren't named, such as most elements' outer s, or in no orbital, as between the atoms. At the Fermi level it is so large that the named shells are a poor description. Most metals' empty p shells aren't projected on, so their neighbours' counts and shares take in part of that weight.", "The remaining notes are on the crystal's structure and ground state.", "In its magnetic order, a distortion shifts atoms by up to 0.02 Å, which is averaged out in the structure that is given."]}, "run_times": {"this_property": ["Our DFT code, r²SCAN single point with density of states (24 atoms, 147 k-points, 910-point k-mesh for the density of states, spin-polarised): 1.7 min on 16 vCPUs (AMD EPYC)."]}}